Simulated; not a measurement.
{"formula": "Sc5Sn2Bi2", "space_group": "Cmce", "property": "relaxed structure and formation energy", "method": {"name": "r²SCAN", "program": "our DFT code", "known_error": "On compounds other than oxides and halides in our tests, it missed measured formation enthalpies by 0.06 eV per atom and volumes by 1.6% on average. Its competing phases and elements may have used any of our builds. Put on one zero, their energies agreed within 0.13 meV per atom in nine of ten, but about one magnetic run in fifty ended in another state."}, "notes": ["A learned potential took the relaxation's first steps, and DFT finished it. No distortion of lower symmetry was looked for, except any that an order of spins or orbitals brings, so the crystal may be unstable against one.", "The values with spin–orbit coupling rest on a further run, with no atom moved and the spins started along c. All the others leave it out. In our tests on six compounds, our DFT code and VASP differed by 0.01 eV per atom on average in the coupling's effect on the formation energy.", "The hull is built from a list of measured and predicted phases of these elements, in the same method. Most of those were relaxed by a learned potential and then loosely by DFT, which in a few left the potential's cell as it was.", "In our tests the cohesive energies of 22 transition metals missed by 0.4 eV per atom on average, and a compound carries its elements' errors in proportion.", "Without spin–orbit coupling, which lowers free atoms of Tl, Pb, Bi and Po, the cohesive energy is too high.", "The states at the Fermi level are averaged over about 0.1 eV.", "A label such as Sc1 counts that element's sites, in the structure's order.", "Our list of phases has no other structure of this formula, so none was compared.", "r²SCAN puts grey tin, the reference for Sn, about 0.1 eV per atom too far below white tin, the metal (against the real difference in Mehl et al., arXiv:2010.07168). So a metal's formation energy can be about 0.1 eV too high for each Sn atom, as our fit to measured intermetallics also finds, with a wide scatter. That changes its energy above the hull only where elemental Sn is a competing phase."], "caution": "Some of these results are doubtful; see the notes after them.", "values": {"formation_energy_eV_per_atom": -0.791, "energy_above_hull_meV_per_atom": 1, "cohesive_energy_eV_per_atom": 4.26, "band_gap_eV": 0.0, "states_at_fermi_level_per_eV_per_atom": 0.61, "unenhanced_sommerfeld_coefficient_mJ_per_K2_per_mol_of_atoms": 1.44, "density_g_per_cm3": 6.55, "volume_Å3_per_atom": 24.79, "magnetic_order": "ferromagnetic", "kind_of_order_is_decided_in_this_method": true, "net_moment_μB_per_formula_unit": 1.09, "formation_energy_with_spin_orbit_eV_per_atom": -0.776, "band_gap_with_spin_orbit_eV": 0.0, "states_at_fermi_level_with_spin_orbit_per_eV_per_atom": 0.61, "dimensions_of_bonding": 3, "is_polar": false, "nearest_neighbours_Å": {"Sc–Sn": 2.91, "Sc–Bi": 3.0}, "neighbours": {"Sc1": "2 Bi at 3.00 Å, 4 Sn (2 at 3.00 and 2 at 3.02 Å) and 8 Sc (4 at 3.49 and 4 at 3.50 Å)", "Sc2": "3 Sn (1 at 2.91 and 2 at 3.04 Å), 3 Bi (1 at 3.01, 1 at 3.11 and 1 at 3.12 Å) and 5 Sc at 3.49 to 3.84 Å", "Sn": "8 Sc at 2.91 to 3.04 Å and 1 Sn at 3.09 Å", "Bi": "7 Sc at 3.00 to 3.12 Å"}, "lowest_mixture_of_other_formulas": [{"formula": "ScBi", "space_group": "P6_3/mmc", "share_of_atoms": 0.444, "formation_energy_eV_per_atom": -0.85, "structure_is_from": "our own calculations"}, {"formula": "Sc5Sn3", "space_group": "P6_3/mcm", "share_of_atoms": 0.381, "formation_energy_eV_per_atom": -0.753, "structure_is_from": "the Materials Project"}, {"formula": "Sc6Sn5", "space_group": "Ibam", "share_of_atoms": 0.175, "formation_energy_eV_per_atom": -0.729, "structure_is_from": "the Materials Project"}], "energy_above_that_mixture_meV_per_atom": 1}, "structure": {"cell": {"a": 14.697, "b": 7.789, "c": 7.796}, "sites": [["Sc", "4a", 0, 0, 0], ["Sc", "16g", 0.1306, 0.1608, 0.3382], ["Sn", "8f", 0, 0.141, 0.6397], ["Bi", "8d", 0.2041, 0, 0]], "relaxed_in": "r²SCAN", "before_relaxation": {"source": "a calculated one from the Alexandria database", "space_group": "Cmce", "cell": {"a": 14.781, "b": 7.79, "c": 7.794}, "sites": [["Sc", "4a", 0, 0, 0], ["Sc", "16g", 0.1303, 0.1617, 0.3378], ["Sn", "8f", 0, 0.1406, 0.6394], ["Bi", "8d", 0.2048, 0, 0]]}}, "notes_on_the_results": {"notes": ["The formation energy is relative to hcp Sc (ferromagnetic in r²SCAN, unlike the real metal; the moments lower that metal by about 40 meV per Sc atom), grey Sn and rhombohedral Bi.", "The relaxed crystal is itself among the listed phases, one from Alexandria.", "DFT often gives a metal weak moments that the real one lacks, so this one's may not be real."]}, "run_times": {"relaxation_and_ground_state": ["The learned potential PET-MAD, first guess at the structure, which DFT may not use (18 atoms): 12 s on 4 vCPUs (AMD EPYC).", "Our DFT code, r²SCAN single point, 4 runs (spin-polarised): from 11 s (18 atoms, 3×3×3 k-mesh) to 43 s (18 atoms, 90 k-points, light settings) on 16 vCPUs (AMD EPYC), summing to 91 s.", "Our DFT code, r²SCAN single point, 9 runs (18 atoms): from 29 s to 4.0 min (both of those: 90 k-points, spin-polarised, light settings) on 4 vCPUs, summing to 18 min.", "Our DFT code, r²SCAN relaxation (18 atoms, 90 k-points, spin-polarised, 5 steps): 44 s on 16 vCPUs (AMD EPYC).", "Our DFT code, r²SCAN relaxation (18 atoms, 90 k-points, 4 steps): 53 s on 4 vCPUs (Intel Xeon 6975P-C).", "Our DFT code, r²SCAN single point with band energies (18 atoms, 200 k-points, bands at 122 k-points, spin-polarised): 49 s on 16 vCPUs (AMD EPYC).", "Our DFT code, r²SCAN single point with density of states (18 atoms, 48 k-points, 384-point k-mesh for the density of states, spin-polarised): 28 s on 16 vCPUs (AMD EPYC).", "Our DFT code, r²SCAN+SOC single point with density of states (18 atoms, 48 k-points, 384-point k-mesh for the density of states): 1.7 min on 16 vCPUs (AMD EPYC).", "Together these used 2.6 vCPU-hours."]}}